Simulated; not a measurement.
{"formula": "BaB2S3O13", "space_group": "Pnma", "property": "vacancy", "of": {"defect": "O vacancy", "site": ["O", "4c", 0.0473, 0.25, 0.96], "charge": 0}, "method": {"name": "r²SCAN supercell, relaxed in a fixed cell", "program": "dft", "known_error": "In 25 pure metals the vacancy's energy was 0.3 eV from the measured one on average and up to 1.1 eV off, and O's in twelve oxides 0.8 eV and up to 1.9; no alloy or metallic compound was checked, and of magnetic compounds only two oxides, whose O vacancies were 0.3 and 0.9 eV too high."}, "notes": ["It is in a supercell of 152 atoms that repeats every 8.9 Å.", "In the compound the chemical potential of O is at most its element's, and wherever it is lower, the vacancy costs less by as much.", "Only the neutral defect was calculated, though in a crystal with a gap a charged one may cost less.", "An element's sites are numbered in the order in which the structure lists them.", "The remaining notes are on the crystal's structure and ground state.", "The gap in r²SCAN is typically 20 to 30% too narrow, by our tests."], "structure": {"cell": {"a": 17.283, "b": 12.519, "c": 4.438}, "sites": [["Ba", "4c", 0.2166, 0.25, 0.0256], ["B", "8d", 0.0816, 0.6502, 0.5624], ["S", "4c", 0.0449, 0.25, 0.6381], ["S", "8d", 0.1497, 0.564, 0.0566], ["O", "4c", 0.0473, 0.25, 0.96], ["O", "4c", 0.1218, 0.25, 0.5081], ["O", "4c", 0.3813, 0.25, 0.0319], ["O", "8d", 0.0013, 0.1526, 0.5199], ["O", "8d", 0.0808, 0.6067, 0.8793], ["O", "8d", 0.1215, 0.5654, 0.3826], ["O", "8d", 0.165, 0.0453, 0.9824], ["O", "8d", 0.2152, 0.6356, 0.0225]], "relaxed_in": "r²SCAN", "starting_structure": "a calculated one from the Materials Project"}, "values": {"formation_energy_with_its_atom_put_in_its_element_eV": 2.24, "the_same_with_no_atom_moved_eV": 2.57, "element_as": "O₂ molecules", "change_of_net_moment_muB": 0.0}, "ground_state": {"method": "r²SCAN", "program": "dft", "energy_above_hull_meV_per_atom": 0, "magnetic_order": "none"}, "notes_on_the_results": {"notes": ["Of the sites that DFT relaxed, the cheapest is O1.", "Relaxing moves the nearest atom, S, by 0.17 Å inwards.", "The crystal's gap in r²SCAN is 7.23 eV, and the vacancy leaves 2.0 electrons in it, about 0.7 eV above the valence band. Its empty levels lie down to about 0.1 eV under the conduction band.", "A learned potential (PET-OMat) gave DFT its first guesses, and found no other low minimum by pushing the atoms around this vacancy. Also relaxed: O7, 0.32 eV higher (its largest move is S's 0.11 Å and its highest filled level lies about 0.7 eV above the valence band); O8, 0.47 eV higher (its largest move is O's 0.30 Å and its highest filled level lies about 0.7 eV above the valence band); O2, 0.51 eV higher (its largest move is O's 0.40 Å and its highest filled level lies about 0.8 eV above the valence band). Further sites were relaxed only with that potential, which puts O5, O4, O6 and O3 higher, though it can misrank them."]}, "run_times": {"this_property": ["Choice of a supercell: 2 s on 16 vCPUs (AMD EPYC).", "The learned potential PET-OMat, relaxations of a supercell with a vacancy (151 atoms, 8 defect positions): 7.5 min on 16 vCPUs (AMD EPYC).", "r²SCAN relaxation in a fixed cell, 6 runs (4 k-points): from 26 s (151 atoms, 6 steps) to 1.7 min (151 atoms, 8 steps) on 16 vCPUs, summing to 6.8 min.", "r²SCAN single point, 16 runs: from 11 s (76 atoms, 24 k-points) to 3.5 min (151 atoms, 4 k-points, spin-polarised) on 16 vCPUs, summing to 16 min.", "r²SCAN single point (76 atoms, 8 k-points): 35 s on 4 vCPUs (Intel Xeon).", "Together these used 8.1 vCPU-hours.", "Its runs, timed or not, include those on the perfect crystal, but not any shared ones behind its element's energy."]}}